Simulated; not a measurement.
{"formula": "Tb3FeAlS7", "space_group": "P6_3", "property": "refractive index and optical absorption", "method": {"name": "r²SCAN by independent particles, moved to HSE06's gap, without excitons, local fields, phonons or spin–orbit coupling", "program": "our DFT code", "known_error": "We have no test on magnets or with 4f electrons held in the core, and in our tests on 54 other crystals with direct gaps over 1.2 eV, it missed the refractive index measured below the gap by 3% on average."}, "notes": ["HSE06 can open a false gap in a magnetic chalcogenide, pnictide or intermetallic compound of V, Cr, Fe, Co or Ni that is really a metal, or make a real gap far too wide: in one of our tests three times the measured one.", "The onsets share the error of HSE06's gap. In our tests on 44 magnetic insulators of 3d metals, HSE06 missed the measured gap, mostly an edge of absorption, by 0.7 eV on average, and was usually too wide.", "The remaining notes are on the crystal's structure and ground state.", "Tb is calculated as trivalent, with its 4f electrons held in the core, so their moment and levels are left out. Its PAW file is pslibrary's, regenerated with an added f projector that was set by agreement with VASP.", "r²SCAN can choose the wrong magnetic order, or give one to a crystal that really has none."], "caution": "Some of these results are doubtful; see the notes after them.", "values": {"refractive_index_at_long_wavelengths": 2.4, "electronic_permittivity": 5.74, "refractive_index_at_589_nm": 2.49, "refractive_index_at_589_nm_by_polarisation": {"across c": 2.48, "along c": 2.52}, "birefringence_at_long_wavelengths": 0.039, "birefringence_at_589_nm": 0.058, "abbe_number": null, "onset_of_direct_absorption_at_1_per_μm_eV": 2.85, "onset_above_band_gap_eV": 0.36, "onset_of_direct_absorption_at_10_per_μm_eV": 3.59, "direct_absorption_at_589_nm_per_μm": 0, "efficiency_of_an_ideal_solar_cell_0.5_μm_thick_by_direct_absorption_percent": 3.8}, "structure": {"cell": {"a": 9.633, "c": 6.147}, "sites": [["Tb", "6c", 0.1542, 0.3776, 0], ["Fe", "2a", 0, 0, 0.1731], ["Al", "2b", "1/3", "2/3", 0.5761], ["S", "2b", "1/3", "2/3", 0.2133], ["S", "6c", 0.1018, 0.2374, 0.4138], ["S", "6c", 0.0914, 0.5698, 0.7296]], "relaxed_in": "r²SCAN", "starting_structure": "a calculated one from the Materials Project"}, "ground_state": {"method": "r²SCAN", "program": "our DFT code", "energy_above_hull_meV_per_atom": 13, "magnetic_order_without_4f_moments": "antiferromagnetic", "kind_of_order_is_decided_in_this_method": false}, "notes_on_the_results": {"notes": ["Every transition is moved up by 1.89 eV, which makes the least direct gap 2.79 eV, as in HSE06. The band gap in HSE06 is 2.49 eV, and without phonons nothing is absorbed between the two.", "The transition across r²SCAN's least direct gap, at M, is forbidden or nearly so: its Kane energy 2|p|²/m is under 0.01 eV. No transition at that point up to 3.0 eV higher has a mean Kane energy of 1 eV.", "Some polarisation reaches 1 per μm at 2.82 eV, but from 2.95 to 3.11 eV none does, and only at 3.53 eV do they all. By axis, it is first reached at 2.84 eV across c and 2.88 eV along c. In between, the strongest absorption falls back to 0.35 per μm, at 3.27 eV.", "Up to 10 eV, the mean ε₂, smoothed, has peaks of 1.5 at 3.7 eV and 9.8 at 7.9 eV.", "The mean index rises by 0.0834 from 656 to 486 nm, for an Abbe number of 17.9, which doesn't count, since with phonons the crystal would absorb some of that light across its indirect gap.", "Sunlight (AM1.5G) offers 6.3 mA/cm² above the band gap of 2.49 eV, of which a film 500 nm thick on a mirror, with no reflection at its front, absorbs 1.9 by direct transitions. With only the radiative loss of a perfect absorber with that gap, a film's efficiency would be 3.8%. That is as uncertain as the absorption near the edge.", "The shift exceeds the gap that it corrects, so the strength of the absorption near the edge is uncertain. Where that absorption is strong, the index is uncertain too, even at long wavelengths. In a magnet one shift for all transitions is crude, and those within an ion's own shell, which colour many such crystals, are missing. Its magnetic order, with its orbitals, has less symmetry than the given structure, and so adds to any difference between polarisations. Domains, or warmth, would average that part out. The 4f electrons of Tb are held in the core, so every transition from or to them is missing, and the real crystal can absorb light below these onsets.", "The order of its spins splits polarisations that the given structure makes alike, so the spread of the onsets is unsure, and the birefringence may owe something to that order.", "A weaker band lies below the main absorption, and the onset at 1 per μm may be either's.", "The remaining notes are on the crystal's structure and ground state.", "The crystal's relaxation moved far from the starting structure.", "The magnetic order is undecided, since the states that were compared may fill their orbitals differently.", "A distortion to a lower symmetry strains the crystal by up to 0.5% and shifts atoms by up to 0.04 Å, which is averaged out in the structure that is given.", "Without a U, the gap in r²SCAN of a compound with moments on an open d shell can be several times too narrow."]}, "run_times": {"this_property": ["Our DFT code, HSE06 single point with band energies (24 atoms, 20 k-points, bands at 6 k-points, spin-polarised): 33 min on 16 vCPUs (AMD EPYC).", "Our DFT code, r²SCAN single point with independent-particle optics, 2 runs (24 atoms, 80 k-points, spin-polarised): 4.7 min (1 k-point for the optics, 74 empty bands) and 55 min (134 empty bands) on 16 vCPUs (AMD EPYC).", "Together these used 25 vCPU-hours."]}}